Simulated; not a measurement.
{"formula": "LiGe3SbTe5", "space_group": "R3m", "property": "electric field gradients and quadrupole couplings", "method": {"name": "r²SCAN+rVV10", "program": "dft", "known_error": "In our tests on 74 crystals, 83 quadrupole couplings of various elements lay typically 10% from the measured ones, and within 25% four times in five, though small ones can be far off."}, "notes": ["The gradients are for atoms at rest. Vzz is the tensor's principal value of largest size. A coupling is the size of eQVzz/h, for the isotope's tabulated quadrupole moment Q (Stone, IAEA, INDC(NDS)-0833, 2021). A site's number counts its element's sites in the structure's order.", "Spin–orbit coupling is left out, which can move the gradients at and beside Sb and Te. In our tests it moved some heavy elements' by next to nothing, and Bi's in Bi₂Se₃ by over half.", "The remaining notes are on the crystal's structure and ground state.", "Without spin–orbit coupling, a narrow gap in r²SCAN+rVV10 of a compound of Sb, Te, Hg or Tl can be too wide as well as too narrow.", "With spin–orbit coupling a gap in r²SCAN+rVV10 is usually too narrow, so it needn't be nearer the real one than the gap without."], "structure": {"cell": {"a": 4.221, "c": 53.179}, "sites": [["Li", "3a", 0, 0, 0], ["Ge", "3a", 0, 0, 0.1959], ["Ge", "3a", 0, 0, 0.397], ["Ge", "3a", 0, 0, 0.7962], ["Sb", "3a", 0, 0, 0.6009], ["Te", "3a", 0, 0, 0.1018], ["Te", "3a", 0, 0, 0.3032], ["Te", "3a", 0, 0, 0.5013], ["Te", "3a", 0, 0, 0.7025], ["Te", "3a", 0, 0, 0.9003]], "relaxed_in": "r²SCAN+rVV10", "starting_structure": "a calculated one from the Materials Project"}, "values": {"sites": {"Li": {"Vzz_1e21_V_per_m2": 0.006, "asymmetry": 0.0, "isotope": "7Li", "quadrupole_coupling_size_MHz": 0.0059, "highest_NQR_line_MHz": 0.003}, "Ge1": {"Vzz_1e21_V_per_m2": -0.64, "asymmetry": 0.0, "isotope": "73Ge", "quadrupole_coupling_size_MHz": 3.04, "highest_NQR_line_MHz": 0.507}, "Ge2": {"Vzz_1e21_V_per_m2": -0.95, "asymmetry": 0.0, "isotope": "73Ge", "quadrupole_coupling_size_MHz": 4.49, "highest_NQR_line_MHz": 0.748}, "Ge3": {"Vzz_1e21_V_per_m2": -1.11, "asymmetry": 0.0, "isotope": "73Ge", "quadrupole_coupling_size_MHz": 5.27, "highest_NQR_line_MHz": 0.879}, "Sb": {"Vzz_1e21_V_per_m2": 3.25, "asymmetry": 0.0, "Vzz_axis": "along c", "isotope": "121Sb", "quadrupole_coupling_size_MHz": 42.7, "highest_NQR_line_MHz": 12.8}, "Te1": {"Vzz_1e21_V_per_m2": -5.22, "asymmetry": 0.0}, "Te2": {"Vzz_1e21_V_per_m2": 7.75, "asymmetry": 0.0}, "Te3": {"Vzz_1e21_V_per_m2": -4.26, "asymmetry": 0.0}, "Te4": {"Vzz_1e21_V_per_m2": -9.43, "asymmetry": 0.0}, "Te5": {"Vzz_1e21_V_per_m2": 5.99, "asymmetry": 0.0}}}, "ground_state": {"method": "r²SCAN+rVV10", "program": "dft", "energy_above_hull_meV_per_atom": 33, "magnetic_order": "none"}, "notes_on_the_results": {"notes": ["By Löwdin's projections, Sb's p orbital along the axis of Vzz holds 0.88 electrons, and the two across it 0.91 each on average. These counts move charge from anions to cations, so they compare only between sites with like neighbours, and to about 0.03 electron. In our tests an imbalance of under 0.2 electron followed the gradient poorly."]}, "run_times": {"this_property": ["r²SCAN+rVV10 single point with electric field gradients (10 atoms, 169 k-points): 41 s on 4 vCPUs (Intel Xeon).", "r²SCAN+rVV10 single point (10 atoms, 169 k-points): 60 s on 4 vCPUs (Intel Xeon).", "Together these used 6.7 vCPU-minutes."]}}